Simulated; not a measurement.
{"formula": "Ba3PN", "space_group": "P6_3/mmc", "property": "Bader charges", "method": {"name": "r²SCAN+rVV10, with Bader's analysis of the density", "program": "our DFT code", "known_error": "In our tests on over 100 crystals, our DFT code's and VASP's mean charges of an element differed by 0.01 e in the median, and by about 0.3 e at most, in perchlorates, where our DFT code's match a calculation with all the electrons."}, "notes": ["A Bader charge is not an oxidation state: in a salt it's usually smaller, and in an alloy it also counts how the atoms share the space.", "Our own script averages the atoms' charges, and gives any maximum of the density on a bond between two like atoms of a non-metal or metalloid to those atoms."], "caution": "The crystal's structure or ground state is in some doubt; see the notes after the results.", "structure": {"cell": {"a": 7.184, "c": 6.465}, "sites": [["Ba", "6h", 0.8336, 0.6672, 0.25], ["P", "2c", "1/3", "2/3", 0.25], ["N", "2a", 0, 0, 0]], "relaxed_in": "r²SCAN+rVV10", "starting_structure": "a calculated one from the Alexandria database"}, "values": {"mean_charges_e": {"Ba": 1.24, "P": -1.95, "N": -1.77}, "mean_basin_volumes_Å3": {"Ba": 27.5, "P": 45.6, "N": 16.4}}, "ground_state": {"method": "r²SCAN+rVV10", "program": "our DFT code", "energy_above_hull_meV_per_atom": 14, "magnetic_order": "none"}, "notes_on_the_results": {"notes": ["The remaining notes are on the crystal's structure and ground state.", "The crystal lies 14 meV per atom above another structure of this formula, one from our own calculations in space group P2_1/c.", "At its size, the gap in r²SCAN+rVV10 is typically 20 to 40% too narrow, by our tests, and can be under half the real one."]}, "run_times": {"this_property": ["Our DFT code, r²SCAN+rVV10 single point with Bader charges (10 atoms, 162 k-points): 14 s on 4 vCPUs (AMD EPYC)."]}}